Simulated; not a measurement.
{"case": "Ga in place of Si at the interface of SiO₂ on Si(001), rough model", "method": "The results below are calculated by density functional theory, and not measured. Each follows the name of its functional. The learned potential PET-MAD relaxed 283 starting structures. From its lowest and displacements of the best, r²SCAN in our DFT code (PAW, 500 eV, Gaussian smearing of 0.1 eV) relaxed 29 to 0.02 eV/Å on a shifted 3×3 k-mesh, and gave the listed sites' values on 6×6. The slab has a dipole correction. Its two ends are held, at the distance that PET-MAD's relaxation or else the clean cell gave, unless r²SCAN's stress across it was over 0.3 GPa and so reset that. HSE06, also in our DFT code, ran on the whole cell at r²SCAN's structures. Its value is its difference from r²SCAN on 3×3, added to r²SCAN's. Taking that on 2×2 instead moves the energies and shifts that are given by up to 0.07 eV. For 1 of HSE06's sites our DFT code warned that a state with a gap or unpaired electrons might lie lower, which wasn't pursued. For the lower density, only each region's lowest site, and any undistorted rival of a distorted one, were relaxed again by r²SCAN in a wider cell, with spin where they had it and values on 2×2. The meshes leave a change of under about 0.03 eV between the densities unresolved. A site has spin only where a moment is given. Nothing has spin–orbit coupling.", "check_against_measurements": "This method failed its check against measurements: at Si/SiO₂, r²SCAN missed six segregation energies from silicon's interior by 0.46 eV (root mean square), binding all five donors and acceptors 0.4 to 0.5 eV too weakly, and HSE06 did no better. Four energies that involve the oxide's interior put the dopant 2.5 to 4.6 eV too high there, and five potential steps missed measured changes in the band offset, mostly at unknown densities of dopant, by 1.06 eV, against 0.64 eV for guessing no change. No measurement tested the offsets themselves, which site is lowest, or any interface but SiO₂ on Si and on SiC.", "numerical_checks": "In 13 cases at insulators, r²SCAN single points in VASP came within 0.06 eV of our DFT code's for one segregation energy each and any shift, and a finer k-mesh moved those by up to 0.03 eV. A longer search found one lower site for that energy, of N by 0.18 eV, and a form of Se in Si that only a dense sheet can take.", "limits": "This is one ordered interface at 0 K, with one dopant atom in each cell. It has no steps, dislocations, vacancies, clusters or second phases, which can dominate a real sample, and nothing tests whether so much of the dopant would dissolve.", "interface": "Calculated figures here are r²SCAN's, unless another method is named. The slab has 30 Å of Si(001), at r²SCAN's lattice constant (a = 5.444 Å), under 14 Å of SiO₂. The oxide is one small network of SiO₄ tetrahedra, of about 2.2 g/cm³ on average, which stands in for the glass but repeats with the cell. The middle of its widest cage is about 3.2 Å from the nearest atom. No bond dangles, and hydrogen closes both outer faces. The cell has five Si atoms that bond both to O and to the semiconductor, with which they are counted. They lie over 3.6 Å of height, and of them one has one O neighbour, one has two O neighbours and three have three O neighbours. Three O atoms each bridge two of them. It is from 256 networks that were annealed by switching bonds under a model of springs. Of the denser ones with this bonding, the learned potential PET-MAD picked and annealed four of low energy, and r²SCAN's energies chose among those. It is metastable, as PET-MAD puts a network with another bonding at least 1 eV a cell lower. A real interface has many local structures, and this is only one. It was relaxed in r²SCAN with its top free, and its outer atoms at both ends are held from then on. Two dozen coolings of 3 ps with PET-MAD, which began at 700 to 1900 K, all returned to it.", "definitions": "The segregation energy is that of the cell with Ga on the lowest site found at the interface, less that with it on the lowest found in one side's interior, both in place of Si. It is negative where the dopant prefers the interface, which reaches from about 4.1 Å under the boundary to 3.4 Å over it. The boundary is the height at which Si, below, meets SiO₂. The energies in sites count from that lowest site at the interface. Every cell is neutral and has one dopant, so in an interior too the dopants form a sheet. Its carriers can pass to the other side, 1 to 2 nm away, so that reference isn't a bulk crystal's at a set Fermi level. The shift, or potential step, is the rise that the dopant gives to the bands of SiO₂ against those of Si, from the electrostatic potential at each side's deep atoms. Ga was also tried in place of O or as an interstitial, with DFT only where the potential put that near the lowest. Sites that replace different atoms are compared at the chemical potentials that the crystals Si and SiO₂ set, which is the oxygen-poor limit, with silica or germania in the quartz form.", "warnings": ["Some of these results are doubtful; see the notes after them."], "dopant_density_in_1e14_per_cm2": 1.69, "segregation_energy_eV": {"from the interior of Si": {"r2SCAN": -0.16, "HSE06": -0.23}, "from the interior of SiO₂": {"r2SCAN": null, "HSE06": null}}, "potential_step_eV": {"r2SCAN": 0.29, "HSE06": 0.18}, "lowest_site_at_the_interface": {"relaxed_in": "r2SCAN", "place": "the third atomic layer of Si", "sort": "in place of Si", "height_over_the_boundary_A": -3.6, "neighbours": "4 Si at 2.43 to 2.46 Å", "replaces_atom": 11}, "partition_energy_eV": {"inside SiO₂ less inside Si": {"r2SCAN": null, "HSE06": null}}, "at_a_lower_density_in_r2SCAN": {"dopant_density_in_1e14_per_cm2": 0.42, "segregation_energy_eV": {"from the interior of Si": -0.12, "from the interior of SiO₂": null}, "potential_step_eV": 0.3, "neighbours_at_the_interface": "4 Si at 2.42 to 2.46 Å"}, "sites": [{"relaxed_in": "r2SCAN", "place": "the interior of Si", "sort": "in place of Si", "height_over_the_boundary_A": -13.3, "neighbours": "4 Si at 2.38 Å", "replaces_atom": 39, "counts_as_the_interface": false, "energy_eV": {"r2SCAN": 0.16, "HSE06": 0.23}}, {"relaxed_in": "r2SCAN", "place": "the sixth atomic layer of Si", "sort": "in place of Si", "height_over_the_boundary_A": -7.8, "neighbours": "4 Si at 2.39 Å", "replaces_atom": 22, "counts_as_the_interface": false, "energy_eV": {"r2SCAN": 0.18}, "raises_the_upper_ends_levels_against_the_lowers_by_eV": {"r2SCAN": 0.27}}, {"relaxed_in": "r2SCAN", "place": "the third atomic layer of Si", "sort": "in place of Si", "height_over_the_boundary_A": -3.8, "neighbours": "4 Si at 2.38 to 2.49 Å", "replaces_atom": 12, "counts_as_the_interface": true, "energy_eV": {"r2SCAN": 0.19}, "potential_step_eV": {"r2SCAN": 0.22}}, {"relaxed_in": "r2SCAN", "place": "the third atomic layer of Si", "sort": "in place of Si", "height_over_the_boundary_A": -3.7, "neighbours": "4 Si at 2.36 to 2.48 Å", "replaces_atom": 10, "counts_as_the_interface": true, "energy_eV": {"r2SCAN": 0.23}, "potential_step_eV": {"r2SCAN": 0.46}}, {"relaxed_in": "r2SCAN", "place": "the third atomic layer of Si", "sort": "in place of Si", "height_over_the_boundary_A": -3.6, "neighbours": "4 Si at 2.43 to 2.46 Å", "replaces_atom": 11, "counts_as_the_interface": true, "energy_eV": {"r2SCAN": 0.0, "HSE06": 0.0}, "potential_step_eV": {"r2SCAN": 0.29, "HSE06": 0.18}}, {"relaxed_in": "r2SCAN", "place": "the first atomic layer of Si", "sort": "in place of Si", "height_over_the_boundary_A": -2.5, "neighbours": "1 O at 1.83 Å and 3 Si at 2.49 to 2.56 Å", "replaces_atom": 8, "counts_as_the_interface": true, "energy_eV": {"r2SCAN": 0.48}, "potential_step_eV": {"r2SCAN": 0.67}}, {"relaxed_in": "r2SCAN", "place": "the second atomic layer of Si", "sort": "in place of Si", "height_over_the_boundary_A": -2.3, "neighbours": "4 Si at 2.41 to 2.48 Å", "replaces_atom": 7, "counts_as_the_interface": true, "energy_eV": {"r2SCAN": 0.09, "HSE06": 0.1}, "potential_step_eV": {"r2SCAN": 0.28, "HSE06": 0.17}}, {"relaxed_in": "r2SCAN", "place": "the interior of SiO₂", "sort": "as an interstitial", "height_over_the_boundary_A": 6.2, "neighbours": "1 O at 2.60 Å and 2 Si at 3.71 to 3.81 Å", "moment_muB": {"r2SCAN": 0.8}, "counts_as_the_interface": false, "energy_eV": {"r2SCAN": 1.84}, "raises_the_upper_ends_levels_against_the_lowers_by_eV": {"r2SCAN": -1.49}}, {"relaxed_in": "r2SCAN", "place": "the interior of SiO₂", "sort": "in place of Si", "height_over_the_boundary_A": 6.4, "neighbours": "4 O at 1.79 to 1.82 Å", "replaces_atom": 111, "moment_muB": {"r2SCAN": 0.5}, "counts_as_the_interface": false, "energy_eV": {"r2SCAN": 5.0}, "raises_the_upper_ends_levels_against_the_lowers_by_eV": {"r2SCAN": 2.79}}, {"relaxed_in": "r2SCAN", "place": "the interior of SiO₂", "sort": "in place of Si", "height_over_the_boundary_A": 7.8, "neighbours": "4 O at 1.78 to 1.82 Å", "replaces_atom": 100, "moment_muB": {"r2SCAN": 0.6}, "counts_as_the_interface": false, "energy_eV": {"r2SCAN": 5.07}, "raises_the_upper_ends_levels_against_the_lowers_by_eV": {"r2SCAN": 2.59}}], "change_in_an_electrons_potential_energy": {"about": "In r²SCAN, with the dopant on that lowest site: the median over the other atoms in slices of 4 Å, against the deep atoms of Si.", "height_over_the_boundary_A": [-29, -26, -21, -17, -14, -11, -6, -2, 2, 6, 10, 13], "eV": [-0.01, -0.01, 0.0, 0.01, 0.04, 0.08, 0.18, 0.28, 0.29, 0.29, 0.29, 0.29]}, "why_null": ["For r²SCAN's segregation energy from SiO₂, HSE06's segregation energy from SiO₂, r²SCAN's partition energy, HSE06's partition energy and the lower density's energy from SiO₂: inside SiO₂ the dopant trades charge with Si, so that its energy there is largely that of charging the slab, and depends on its depth."], "structures": {"about": "Cartesian positions in Å, both relaxed in r²SCAN. The doped one has the lowest site at the interface, and began from PET-MAD's relaxed structure. Atoms count from 1.", "cell": [[7.6995, 0.0, 0.0], [0.0, 7.6995, 0.0], [0.0, 0.0, 58.3176]], "boundary_z": 37.05, "held_atoms": [81, 82, 83, 84, 85, 86, 87, 88, 89, 90, 91, 92, 93, 94, 95, 96, 109, 110, 112, 116, 117, 118, 119, 129, 134, 142, 144, 146, 157], "clean": ["Si 6.149 6.860 42.701", "Si 4.092 1.132 38.135", "Si 6.162 5.163 36.612", "Si 3.334 7.325 49.891", "Si 5.597 1.991 34.563", "Si 5.263 5.739 34.473", "Si 1.833 2.012 34.747", "Si 2.822 5.720 34.547", "Si 5.727 3.859 33.147", "Si 5.732 0.011 33.292", "Si 1.974 0.002 33.460", "Si 2.034 3.858 33.271", "Si 3.842 3.799 31.778", "Si 3.814 0.033 31.926", "Si 0.045 7.668 32.045", "Si 0.057 3.883 31.957", "Si 3.849 1.878 30.475", "Si 3.818 5.799 30.550", "Si 0.047 1.904 30.647", "Si 0.009 5.797 30.594", "Si 5.833 1.898 29.226", "Si 5.777 5.790 29.229", "Si 1.901 1.903 29.181", "Si 1.905 5.791 29.191", "Si 5.793 3.845 27.881", "Si 5.802 7.693 27.841", "Si 1.910 7.694 27.813", "Si 1.913 3.849 27.850", "Si 3.860 3.843 26.513", "Si 3.862 7.701 26.491", "Si 7.698 7.688 26.452", "Si 7.695 3.851 26.484", "Si 3.856 1.927 25.133", "Si 3.861 5.767 25.140", "Si 7.697 1.928 25.117", "Si 0.000 5.762 25.106", "Si 5.773 1.926 23.759", "Si 5.772 5.767 23.757", "Si 1.931 1.926 23.768", "Si 1.938 5.767 23.767", "Si 5.773 3.846 22.394", "Si 5.774 7.697 22.403", "Si 1.931 7.697 22.409", "Si 1.933 3.846 22.400", "Si 3.851 3.846 21.033", "Si 3.851 7.698 21.040", "Si 0.004 7.697 21.047", "Si 0.004 3.848 21.042", "Si 3.851 1.921 19.675", "Si 3.851 5.774 19.677", "Si 0.004 1.921 19.682", "Si 0.003 5.774 19.682", "Si 5.779 1.922 18.319", "Si 5.778 5.774 18.319", "Si 1.925 1.922 18.317", "Si 1.926 5.774 18.317", "Si 5.777 3.848 16.959", "Si 5.777 7.698 16.956", "Si 1.925 7.698 16.955", "Si 1.926 3.848 16.957", "Si 3.852 3.848 15.597", "Si 3.852 7.698 15.596", "Si 0.001 7.698 15.594", "Si 0.001 3.849 15.596", "Si 3.851 1.924 14.235", "Si 3.851 5.773 14.235", "Si 0.001 1.924 14.234", "Si 0.001 5.773 14.234", "Si 5.775 1.924 12.873", "Si 5.775 5.774 12.873", "Si 1.926 1.924 12.874", "Si 1.926 5.774 12.874", "Si 5.775 3.849 11.513", "Si 5.775 7.699 11.513", "Si 1.926 7.699 11.514", "Si 1.926 3.849 11.513", "Si 3.850 3.850 10.153", "Si 3.850 7.699 10.154", "Si 0.001 7.699 10.154", "Si 0.001 3.850 10.154", "Si 3.850 1.925 8.796", "Si 3.850 5.775 8.796", "Si 0.000 1.925 8.796", "Si 0.000 5.775 8.796", "Si 5.775 1.925 7.435", "Si 5.775 5.775 7.435", "Si 1.925 1.925 7.435", "Si 1.925 5.775 7.435", "H 5.775 0.771 6.500", "H 5.775 3.079 6.500", "H 5.775 6.929 6.500", "H 5.775 4.621 6.500", "H 1.925 3.079 6.500", "H 1.925 0.771 6.500", "H 1.925 4.621 6.500", "H 1.925 6.929 6.500", "Si 3.766 2.216 36.058", "Si 3.340 4.302 37.061", "Si 6.926 4.213 41.333", "Si 2.335 1.243 44.750", "Si 1.816 4.407 39.755", "Si 4.218 2.984 40.707", "Si 0.053 5.374 47.595", "Si 1.812 7.519 39.680", "Si 6.989 0.030 38.036", "Si 2.625 6.839 46.898", "Si 3.586 0.515 42.098", "Si 5.014 2.665 45.498", "Si 6.096 1.092 50.605", "Si 7.392 6.054 50.669", "Si 7.270 1.867 43.464", "Si 4.729 4.573 50.382", "Si 6.166 2.924 48.227", "Si 7.448 2.336 35.909", "Si 5.402 5.816 45.627", "H 2.227 0.059 50.742", "H 6.005 2.037 51.720", "H 0.841 5.575 51.435", "H 4.128 3.578 51.271", "O 7.110 0.464 42.672", "O 7.122 6.288 37.299", "O 4.747 7.099 41.891", "O 7.127 3.837 36.520", "O 4.017 6.370 46.234", "O 2.539 5.413 36.153", "O 2.925 7.490 48.341", "O 0.271 4.074 40.093", "O 3.469 2.308 45.194", "O 4.629 0.529 50.229", "O 2.953 0.335 43.561", "O 5.772 6.526 44.234", "O 4.810 4.898 37.526", "O 4.326 2.253 39.278", "O 7.079 7.593 51.063", "O 5.421 4.039 40.789", "O 7.002 5.681 42.003", "O 5.220 4.247 45.345", "O 2.773 3.683 40.831", "O 2.720 0.317 38.433", "O 5.402 0.180 38.307", "O 1.549 5.625 47.022", "O 6.104 5.133 51.039", "O 5.092 3.919 48.937", "O 7.682 6.012 49.077", "O 2.368 0.521 41.026", "O 3.662 5.763 50.172", "O 6.621 6.068 46.665", "O 4.331 1.952 41.946", "O 5.408 2.199 47.000", "O 0.238 0.073 39.360", "O 1.955 0.280 45.980", "O 6.022 1.935 44.482", "O 7.434 3.784 47.684", "O 2.292 3.975 38.267", "O 0.981 1.962 44.255", "O 2.066 5.969 39.906", "O 6.701 1.834 49.291", "O 7.509 1.254 37.124", "O 7.266 3.097 42.432"], "doped": ["Si 6.154 6.855 42.699", "Si 4.097 1.131 38.125", "Si 6.163 5.179 36.597", "Si 3.334 7.325 49.890", "Si 5.600 1.975 34.533", "Si 5.290 5.727 34.439", "Si 1.809 2.039 34.762", "Si 2.865 5.722 34.536", "Si 5.733 3.845 33.114", "Si 5.720 0.005 33.232", "Ga 1.941 0.007 33.423", "Si 2.022 3.847 33.231", "Si 3.841 3.785 31.742", "Si 3.815 -0.006 31.840", "Si 0.006 7.700 31.949", "Si 0.052 3.885 31.900", "Si 3.843 1.862 30.421", "Si 3.841 5.773 30.475", "Si 0.016 1.919 30.560", "Si 0.000 5.805 30.532", "Si 5.811 1.911 29.138", "Si 5.784 5.770 29.142", "Si 1.894 1.906 29.121", "Si 1.905 5.784 29.136", "Si 5.786 3.841 27.783", "Si 5.795 7.690 27.775", "Si 1.911 7.691 27.757", "Si 1.910 3.848 27.783", "Si 3.849 3.845 26.432", "Si 3.856 7.698 26.423", "Si 7.698 7.687 26.390", "Si 7.698 3.846 26.407", "Si 3.851 1.924 25.062", "Si 3.853 5.769 25.065", "Si 7.699 1.921 25.047", "Si -0.001 5.763 25.039", "Si 5.771 1.924 23.692", "Si 5.769 5.768 23.689", "Si 1.929 1.922 23.694", "Si 1.932 5.768 23.693", "Si 5.772 3.845 22.328", "Si 5.772 7.696 22.332", "Si 1.928 7.695 22.334", "Si 1.929 3.845 22.330", "Si 3.850 3.845 20.965", "Si 3.850 7.696 20.968", "Si 0.001 7.696 20.974", "Si 0.001 3.847 20.972", "Si 3.850 1.921 19.605", "Si 3.850 5.772 19.606", "Si 0.001 1.921 19.610", "Si 0.001 5.772 19.610", "Si 5.776 1.922 18.247", "Si 5.776 5.773 18.247", "Si 1.924 1.922 18.246", "Si 1.924 5.773 18.246", "Si 5.776 3.847 16.886", "Si 5.776 7.697 16.885", "Si 1.924 7.697 16.884", "Si 1.925 3.848 16.885", "Si 3.850 3.848 15.524", "Si 3.850 7.698 15.524", "Si 0.000 7.698 15.522", "Si 0.000 3.848 15.523", "Si 3.850 1.924 14.162", "Si 3.850 5.773 14.162", "Si 0.000 1.924 14.162", "Si 0.000 5.773 14.161", "Si 5.775 1.924 12.801", "Si 5.775 5.774 12.801", "Si 1.925 1.924 12.801", "Si 1.925 5.774 12.801", "Si 5.775 3.849 11.440", "Si 5.775 7.699 11.440", "Si 1.925 7.699 11.440", "Si 1.925 3.849 11.440", "Si 3.850 3.850 10.080", "Si 3.850 7.700 10.080", "Si 0.000 7.700 10.080", "Si 0.000 3.850 10.080", "Si 3.850 1.925 8.722", "Si 3.850 5.775 8.722", "Si 0.000 1.925 8.722", "Si 0.000 5.775 8.722", "Si 5.775 1.925 7.361", "Si 5.775 5.775 7.361", "Si 1.925 1.925 7.361", "Si 1.925 5.775 7.361", "H 5.775 0.771 6.427", "H 5.775 3.079 6.427", "H 5.775 6.929 6.427", "H 5.775 4.621 6.427", "H 1.925 3.079 6.427", "H 1.925 0.771 6.427", "H 1.925 4.621 6.427", "H 1.925 6.929 6.427", "Si 3.772 2.209 36.044", "Si 3.358 4.290 37.058", "Si 6.935 4.209 41.328", "Si 2.343 1.239 44.743", "Si 1.825 4.406 39.748", "Si 4.227 2.982 40.698", "Si 0.055 5.374 47.595", "Si 1.817 7.520 39.669", "Si 6.991 0.038 38.027", "Si 2.630 6.837 46.897", "Si 3.593 0.512 42.089", "Si 5.021 2.663 45.495", "Si 6.096 1.092 50.605", "Si 7.392 6.054 50.669", "Si 7.278 1.862 43.461", "Si 4.729 4.573 50.382", "Si 6.167 2.924 48.227", "Si 7.445 2.355 35.906", "Si 5.406 5.813 45.625", "H 2.227 0.059 50.742", "H 6.005 2.037 51.720", "H 0.841 5.575 51.435", "H 4.128 3.578 51.271", "O 7.116 0.458 42.672", "O 7.127 6.302 37.280", "O 4.754 7.094 41.885", "O 7.105 3.843 36.523", "O 4.021 6.364 46.236", "O 2.560 5.378 36.127", "O 2.927 7.491 48.340", "O 0.281 4.072 40.090", "O 3.478 2.304 45.187", "O 4.629 0.529 50.229", "O 2.959 0.333 43.552", "O 5.771 6.524 44.231", "O 4.814 4.919 37.516", "O 4.330 2.255 39.266", "O 7.079 7.593 51.063", "O 5.432 4.035 40.779", "O 7.007 5.675 42.003", "O 5.227 4.245 45.342", "O 2.784 3.686 40.825", "O 2.723 0.320 38.421", "O 5.405 0.177 38.307", "O 1.551 5.625 47.023", "O 6.104 5.133 51.039", "O 5.092 3.918 48.937", "O 7.682 6.012 49.077", "O 2.375 0.519 41.015", "O 3.662 5.763 50.172", "O 6.626 6.068 46.662", "O 4.339 1.948 41.934", "O 5.410 2.198 47.000", "O 0.243 0.077 39.349", "O 1.963 0.276 45.973", "O 6.033 1.932 44.483", "O 7.436 3.784 47.685", "O 2.303 3.972 38.261", "O 0.989 1.959 44.249", "O 2.070 5.969 39.892", "O 6.701 1.834 49.291", "O 7.495 1.268 37.118", "O 7.270 3.090 42.425"]}, "notes_on_the_results": {"warnings": ["The doped cell has a partly filled band. So its step includes the band bending in Si by any carriers that balance the dopant's charge, and isn't a change in the band offset."]}, "run_times": ["r²SCAN relaxation in our DFT code, 33 runs (159 to 160 atoms): 99 to 1,176 s each on 16 vCPUs (AMD EPYC).", "search of the dopant's sites with the learned potential PET-MAD (159 atoms): 413 s on 16 vCPUs (Intel Xeon).", "r²SCAN single point in our DFT code, 24 runs (2 to 159 atoms): 4 to 283 s each on 16 vCPUs (AMD EPYC).", "r²SCAN single point in our DFT code, 9 runs (159 to 636 atoms): 110 to 846 s each on 32 vCPUs (AMD EPYC).", "HSE06 single point in our DFT code, 5 runs (159 atoms): 96 to 313 s each on 16 vCPUs (AMD EPYC).", "HSE06 single point in our DFT code, 3 runs (159 atoms): 131 to 152 s each on 32 vCPUs (AMD EPYC).", "r²SCAN relaxation in our DFT code, 3 runs (636 atoms): 305 to 1,187 s each on 60 vCPUs (AMD EPYC, Intel Xeon).", "r²SCAN band edges of a bulk crystal in our DFT code, 2 runs (2 atoms): 4 to 5 s each on 16 vCPUs (AMD EPYC).", "HSE06 band edges of a bulk crystal in our DFT code (2 atoms): 6 s on 16 vCPUs (AMD EPYC)."]}